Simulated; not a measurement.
{"formula": "TiSnS2", "space_group": "P6_3/mmc", "property": "relaxed structure and formation energy", "method": {"name": "r²SCAN", "program": "dft", "known_error": "On compounds other than oxides and halides in our tests, it missed measured formation enthalpies by 0.06 eV per atom and volumes by 1.6% on average. Its competing phases and elements may have used any of our builds. Put on one zero, their energies agreed within 0.13 meV per atom in nine of ten, but about one magnetic run in fifty ended in another state."}, "notes": ["A learned potential took the relaxation's first steps, and DFT finished it. No distortion of lower symmetry was looked for, except any that an order of spins or orbitals brings, so the crystal may be unstable against one.", "The values with spin–orbit coupling rest on a further run, with no atom moved and the spins started along c. All the others leave it out.", "The hull is built from a list of measured and predicted phases of these elements, in the same method. Most of those were relaxed by a learned potential and then loosely by DFT, which in a few left the potential's cell as it was.", "In our tests the cohesive energies of 22 transition metals missed by 0.4 eV per atom on average, and a compound carries its elements' errors in proportion.", "The states at the Fermi level are averaged over about 0.1 eV.", "Without a U, r²SCAN can turn an insulating sulfide or selenide with moments into a metal, as r²SCAN did GaV₄S₈ in our tests, though most such metals had no gap in HSE06 either.", "r²SCAN can give a metal moments that are too large, or that the real one lacks, and can choose the wrong order."], "caution": "Some of these results are doubtful; see the notes after them.", "structure": {"cell": {"a": 3.374, "c": 17.075}, "sites": [["Ti", "2c", "1/3", "2/3", 0.25], ["Sn", "2a", 0, 0, 0], ["S", "4e", 0, 0, 0.1634]], "relaxed_in": "r²SCAN", "before_relaxation": {"source": "a calculated one from the Alexandria database", "space_group": "P6_3/mmc", "cell": {"a": 3.384, "c": 17.15}, "sites": [["Ti", "2c", "1/3", "2/3", 0.25], ["Sn", "2a", 0, 0, 0], ["S", "4e", 0, 0, 0.1636]]}}, "values": {"formation_energy_eV_per_atom": -1.088, "energy_above_hull_meV_per_atom": 59, "cohesive_energy_eV_per_atom": 4.55, "band_gap_eV": 0.0, "states_at_fermi_level_per_eV_per_atom": 0.31, "unenhanced_sommerfeld_coefficient_mJ_per_K2_per_mol_of_atoms": 0.73, "density_g_per_cm3": 4.55, "volume_Å3_per_atom": 21.05, "magnetic_order": "ferromagnetic", "kind_of_order_is_decided_in_this_method": false, "net_moment_μB_per_formula_unit": 0.76, "formation_energy_with_spin_orbit_eV_per_atom": -1.085, "band_gap_with_spin_orbit_eV": 0.0, "states_at_fermi_level_with_spin_orbit_per_eV_per_atom": 0.32, "dimensions_of_bonding": 3, "is_polar": false, "nearest_neighbours_Å": {"Ti–S": 2.45, "Sn–S": 2.79}, "neighbours": {"Ti": "6 S at 2.45 Å and 6 Ti at 3.37 Å [TiS₆ trigonal prism]", "Sn": "2 S at 2.79 Å (180° apart) and 6 Sn at 3.37 Å", "S": "3 Ti at 2.45 Å and 1 Sn at 2.79 Å"}, "lowest_mixture_of_other_formulas": [{"formula": "Ti2S3", "space_group": "Cc", "share_of_atoms": 0.625, "formation_energy_eV_per_atom": -1.641, "structure_is_by_analogy": true}, {"formula": "SnS", "space_group": "Pnma", "share_of_atoms": 0.25, "formation_energy_eV_per_atom": -0.488, "structure_is_from": "the Materials Project"}, {"formula": "Sn", "share_of_atoms": 0.125}], "energy_above_that_mixture_meV_per_atom": 59}, "notes_on_the_results": {"notes": ["Through its 6 S, Ti shares edges with 6 Ti. That count leaves out Sn.", "The formation energy is relative to ω-Ti (lower in r²SCAN than its usual form), grey Sn and orthorhombic S₈.", "Another structure of this formula, one from Alexandria in space group R-3m, lies 25 meV per atom below the crystal. That structure has a formation energy of −1.113 eV per atom and 21.3 Å³ per atom, and is listed with 4 atoms in its primitive cell. On its own mesh of k-points, that structure's gap is zero in r²SCAN.", "The magnetic order is undecided, since the lowest states are too close to rank with confidence."]}, "run_times": {"relaxation_and_ground_state": ["The learned potential PET-MAD, first guess at the structure, which DFT may not use (8 atoms): 15 s on 4 vCPUs (AMD EPYC).", "r²SCAN single point, 7 runs (8 atoms): from 9 s (432 k-points, light settings) to 36 s (900 k-points, spin-polarised) on 4 vCPUs (Intel Xeon), summing to 2.4 min.", "r²SCAN single point, 7 runs (spin-polarised): from 5 s (16 atoms, 288 k-points, light settings) to 52 s (16 atoms, 216 k-points, light settings) on 16 vCPUs, summing to 3.1 min.", "r²SCAN relaxation, 2 runs (spin-polarised, 4 steps): 25 s (8 atoms, 363 k-points) and 34 s (16 atoms, 450 k-points) on 16 vCPUs (Intel Xeon).", "r²SCAN single point with band energies (8 atoms, 900 k-points, bands at 135 k-points, spin-polarised): 16 s on 16 vCPUs (Intel Xeon).", "r²SCAN single point with density of states (8 atoms, 162 k-points, 1,296-point k-mesh for the density of states, spin-polarised): 14 s on 16 vCPUs (Intel Xeon).", "r²SCAN+SOC single point with density of states (8 atoms, 162 k-points, 1,296-point k-mesh for the density of states): 28 s on 16 vCPUs (Intel Xeon).", "Together these used 92 vCPU-minutes."]}}